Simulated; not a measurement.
{"formula": "ZnTe", "space_group": "F-43m", "property": "point defect", "of": {"defect": "In on Zn's site"}, "method": {"name": "HSE06 supercell at one k-point, with the atoms held where r²SCAN+rVV10 left them after a search in PBEsol, and corrected for its size", "program": "VASP 6.6.1, with our DFT code for the band gap and the permittivities, and pydefect 0.10.1 for the correction", "known_error": "Twenty donors' levels were 0.13 eV from measured ones on average, but the eight deeper than 0.1 eV were 0.3 off and the worst 1.2."}, "notes": ["Charges from +1 to −1 were calculated, in a supercell of 54 atoms whose images lie 12.9 Å apart. There, at one mean-value k-point, away from Γ, VASP relaxed ten defect structures with PBEsol, and then, with r²SCAN+rVV10, the best at each charge that the defect held. A relaxation stops, often at its first step in the second functional, once it is predicted to gain under 4 meV more in the first or 8 meV in the second, and that gain is counted. One that runs out of steps may have up to 50 meV left. The size correction (after Kumagai and Oba) uses a static permittivity of 10.3.", "Only the nearest neighbours are listed, so longer bonds may be left out.", "The remaining notes are on the crystal's structure and ground state.", "The gap in r²SCAN+rVV10 is typically 20 to 30% too narrow, by our tests.", "With spin–orbit coupling a gap in r²SCAN+rVV10 is usually too narrow, so it needn't be nearer the real one than the gap without."], "caution": "Some of these results are doubtful; see the notes after them.", "values": {"host_band_gap_eV": 2.32, "stable_charges": null, "transition_levels": [{"charges": "+1/-1", "above_valence_band_eV": null, "below_conduction_band_eV": null}]}, "structure": {"cell": {"a": 6.082}, "sites": [["Zn", "4a", 0, 0, 0], ["Te", "4c", 0.25, 0.25, 0.25]], "relaxed_in": "r²SCAN+rVV10", "starting_structure": "a calculated one from the Materials Project"}, "ground_state": {"method": "r²SCAN+rVV10", "program": "our DFT code", "energy_above_hull_meV_per_atom": 0, "magnetic_order": "none"}, "notes_on_the_results": {"notes": ["VASP then ran HSE06 on four of the defect's structures and on the perfect cell, with the atoms held. Those are the states that were stable in r²SCAN or might become so, and the hybrid hasn't tested any other charge. The valence-band top is the perfect cell's highest level, moved by r²SCAN's step from its k-point to the true top, and the gap of 2.3 eV is HSE06's by our DFT code. These values leave out spin–orbit coupling, which narrows the ground state's gap by 0.28 eV.", "As the Fermi level rises through the gap, the defect's charge seems to go from +1 to −1. (+1/−1) isn't settled: at a charge of 0, the study in r²SCAN, with self-interaction taken out, traps its electron, and the hybrid binds it less than that study does, and by under 0.6 eV if at all, on a structure from that study. Whatever that state's energy, the charges +1 and −1 cross 1.99 eV above the valence-band top and 0.33 eV below the conduction-band bottom, so the donor level is at least that deep. The charge of −1 may not be stable at all, since the state at a charge of 0 may lie lower.", "Counting from the valence-band top, the study from r²SCAN+rVV10's energies, in the same gap, has (+1/−1) at 1.87 eV.", "At a charge of +1, it has 4 Te at 2.75 to 2.78 Å, where Zn had 4 Te at 2.63 Å. At a charge of −1, it has 6 Te at 2.93 to 3.52 Å and 3 Zn at 3.06 to 3.09 Å, where Zn had 4 Te at 2.63 Å (of which 1 Te is now 4.05 Å away), and lies 1.9 Å off the site.", "These further numbers aren't settled. A state at a charge of 0 isn't counted, since a carrier is bound less than in r²SCAN with its self-interaction taken out. If it is counted, then by HSE06's own states, at +1, 0 and −1, the metastable (+1/0) lies 0.16 eV below the conduction-band bottom.", "The remaining notes are on the crystal's structure and ground state.", "The crystal's relaxation began in space group P3_1 with 6 atoms in the primitive cell, and ended within 0.03 Å of the higher symmetry of space group F-43m."]}, "run_times": {"this_property": ["Our DFT code, r²SCAN single point, 2 runs (2 atoms): 4 s (6×6×6 k-mesh) and 6 s (9×9×9 k-mesh) on 4 vCPUs.", "Our DFT code, r²SCAN single point with band energies, 3 runs (2 atoms): from 5 s (7×7×7 k-mesh, bands at 4 k-points) to 7 s (6×6×6 k-mesh, bands at 45 k-points) on 4 vCPUs (AMD EPYC), summing to 18 s.", "Our DFT code, HSE06 single point with band energies (2 atoms, 6×6×6 k-mesh, bands at 3 k-points): 13 s on 16 vCPUs (AMD EPYC).", "Our DFT code, r²SCAN DFPT Γ-point phonons, permittivity and Born charges with their ground state (2 atoms, 7×7×7 k-mesh, further k-points of its own for the field's response): 16 s on 4 vCPUs (AMD EPYC).", "pydefect, finite-size charge corrections, 16 runs: 2 to 4 s each on 4 vCPUs, summing to 40 s.", "Its runs, timed or not, include those on the perfect crystal, and the semilocal search for the defect's structures."]}}